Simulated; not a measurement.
{"formula": "La2BiN", "space_group": "P4/nmm", "property": "surface energy and work function", "of": {"face": "(1 0 1)", "termination": "Bi, with La at 1.29 Å beneath it as cut"}, "method": {"name": "r²SCAN+rVV10 on a slab", "program": "dft", "known_error": "In our r²SCAN tests, work functions were 0.2 eV too low on average and up to 0.7 (37 faces of 16 crystals), and five elements' mean surface energies within 21% of measurement; compounds' are untested."}, "notes": ["The surface stress is rough: in our test on one face of a metal, it went from 0.8 to 1.9 N/m with the mesh and the thickness.", "The cut isn't flat, but goes round some atoms.", "The cut breaks 15.6 La–Bi (3.41 to 3.73 Å), 7.8 La–La (3.40 to 3.93 Å) and 3.9 La–N (2.55 Å) bonds per nm², for the two new faces together.", "The slab is bare and stoichiometric. A learned potential (PET-OMat) chose its cut and starting positions, from which r²SCAN+rVV10 relaxed it. A reconstruction may have been missed, and no other thickness was tried.", "The values leave out spin–orbit coupling."], "caution": "Some of these results are doubtful; see the notes after them.", "values": {"surface_energy_J_per_m2": 1.17, "work_function_eV": null, "tensile_surface_stress_averaged_over_directions_N_per_m": 0.9, "outer_atoms_move_out_from_slab_middle_A": {"Bi": -0.07}}, "structure": {"origin_choice": 2, "cell": {"a": 4.81, "c": 9.498}, "sites": [["La", "2a", 0.75, 0.25, 0], ["La", "2c", 0.25, 0.25, 0.3269], ["Bi", "2c", 0.25, 0.25, 0.6995], ["N", "2c", 0.25, 0.25, 0.0884]], "relaxed_in": "r²SCAN+rVV10", "starting_structure": "a calculated one from the Materials Project", "slab": {"atoms": 24, "thickness_A": 12.9, "surface_cell": {"a": 4.81, "b": 10.65, "gamma": 90.0}}}, "ground_state": {"method": "r²SCAN+rVV10", "program": "dft", "energy_above_hull_meV_per_atom": 0, "magnetic_order": "none"}, "notes_on_the_results": {"notes": ["The crystal has next to no gap, but the slab has one of 0.42 eV, and its Fermi level is taken at the middle of that. So its levels are unreliable, and aren't given as values.", "Another cut of this face gives 1.18 J/m².", "The remaining notes are on the crystal's structure and ground state.", "The ground state's bands, in r²SCAN+rVV10, touch or overlap only slightly, and that functional can close a real gap.", "Spin–orbit coupling takes the ground state's density of states at the Fermi level from 0.06 to 0.10 per eV per atom."]}, "run_times": {"this_property": ["The learned potential PET-OMat, first guess at the structure, which DFT may not use (8 atoms): 8 s on 4 vCPUs (Intel Xeon).", "The learned potential PET-OMat, screening and relaxations of candidate slabs, 3 runs (at most 112 atoms): from 37 s (1 face) to 2.7 min (13 faces) on 16 vCPUs (AMD EPYC), summing to 4.0 min.", "r²SCAN+rVV10 relaxation in a fixed cell, 4 runs (cell with vacuum): from 25 s (16 atoms, 64 k-points, 4 steps) to 63 s (24 atoms, 32 k-points, 6 steps) on 16 vCPUs (AMD EPYC), summing to 3.2 min.", "r²SCAN+rVV10 single point, 7 runs: from 12 s (8 atoms, 1,008 k-points) to 70 s (24 atoms, 72 k-points, cell with vacuum) on 16 vCPUs (AMD EPYC), summing to 4.5 min.", "r²SCAN+rVV10 single point with band energies, 3 runs (24 atoms, 72 k-points, bands at 18 k-points, cell with vacuum): 54 s to 2.5 min each on 16 vCPUs, summing to 4.3 min.", "Together these used 4.3 vCPU-hours.", "These runs were for 4 cuts of its faces together."]}}